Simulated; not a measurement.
{"formula": "Pb3Mn2PaO9", "space_group": "P-3m1", "property": "magnetic ground state among collinear orders", "method": {"name": "r²SCAN+U (U = 1.7 eV on Mn)", "program": "dft", "known_error": "On oxides and halides with a U in our tests, it told rightly whether a magnet has a net moment or is an antiferromagnet in 158 of 184, missed measured ordered moments by 0.3 μB on average, and gave an order to 10 of 11 that really have none."}, "notes": ["The moments are spins alone, and a site's is that within a sphere whose radius is about 0.4 of its atom's shortest bond.", "A label such as O1 counts that element's sites, in the structure's order.", "The values with spin–orbit coupling rest on a further run, with no atom moved and the spins started along c. All the others leave it out.", "The polarisation is averaged over about 0.1 eV.", "Few compounds of Pa have been made, so a missing competing phase is likelier than usual."], "caution": "Some of these results are doubtful; see the notes after them.", "structure": {"cell": {"a": 5.678, "c": 7.203}, "sites": [["Pb", "1a", 0, 0, 0], ["Pb", "2d", "1/3", "2/3", 0.2662], ["Mn", "2d", "1/3", "2/3", 0.8351], ["Pa", "1b", 0, 0, 0.5], ["O", "3e", 0.5, 0, 0], ["O", "6i", 0.1711, 0.8289, 0.687]], "relaxed_in": "r²SCAN+U (U = 1.7 eV on Mn)", "starting_structure": "a calculated one from the Alexandria database"}, "values": {"magnetic_order": "ferromagnetic", "kind_of_order_is_decided_in_this_method": true, "net_moment_μB_per_formula_unit": 7.0, "magnetisation_T": 0.41, "site_moments_μB": {"Mn": 3.04, "O1": [-0.02, -0.09]}, "spin_polarisation_at_fermi_level_percent": 100, "whole_band_gap_of_the_insulating_spin_eV": 2.85, "with_spin_orbit": {"sizes_of_spin_moments_μB": {"Mn": 3.05}, "net_spin_moment_μB_per_formula_unit": 7.0}, "without_it_on_the_same_k_points": {"sizes_of_spin_moments_μB": {"Mn": 3.05}, "net_spin_moment_μB_per_formula_unit": 7.0}, "list_of_orders": [{"order": "parallel spins", "energy_meV_per_magnetic_atom": 0}, {"order": "spins opposed in none of the Mn–Mn pairs at 4.05 Å, all at 5.83 Å and none at 6.97 Å", "energy_meV_per_magnetic_atom": 2.2}, {"order": "spins opposed in 1/3 of the Mn–Mn pairs at 4.05 Å, 1/3 at 5.83 Å and 2/3 at 6.97 Å", "energy_meV_per_magnetic_atom": 41}, {"order": "spins opposed in 1/3 of the Mn–Mn pairs at 4.05 Å, 2/3 at 5.83 Å and all at 6.97 Å", "energy_meV_per_magnetic_atom": 45}, {"order": "spins opposed in all of the Mn–Mn pairs at 4.05 Å, all at 5.83 Å and all at 6.97 Å", "energy_meV_per_magnetic_atom": 293}]}, "ground_state": {"method": "r²SCAN+U", "program": "dft", "energy_above_hull_meV_per_atom": 77}, "notes_on_the_results": {"notes": ["By their coarse meshes of k-points, the list's energies can be several meV off.", "The pairs that O bridges at over 140° are Mn–O–Mn at 4.05 Å (180°).", "This is the lowest state found from nine collinear starts. The list's distances and energies, per Mn, are from rougher runs with fewer k-points, on the structure to which parallel spins first relaxed. With the two compared states relaxed and with the full k-points, the best other state (spins opposed in 2/3 of the pairs at 4.05 Å, 2/3 at 5.83 Å and none at 6.97 Å) lies 4.8 meV per Mn higher. The gap depends on the magnetic order: on the k-points of the final runs in r²SCAN+U, an order with opposed spins at +4.8 meV per Mn has a gap of about 0.9 eV, where the given order has none. The list leaves out further states, from +58 up.", "Parallel spins gain 7.2 meV per Mn by a distortion that changes the crystal's symmetry, to which an opposed order led, and the comparison allows for that.", "A distortion to a lower symmetry strains the crystal by up to 1.5% and shifts atoms by up to 0.09 Å, which is averaged out in the structure that is given. Before that averaging, Mn has 6 O (2 at 1.88, 3 at 2.00 and 1 at 2.06 Å).", "The electrons with a U may settle in several states, and this is the lowest that a search found in this cell.", "It is a half-metal, with its gap in the minority spin.", "The crystal comes out as a metal with its U, which suits insulators: a U favours moments, and an order of charges or orbitals that would open a gap can be missed."]}}